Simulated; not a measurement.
{"material": "Hf on CdSe(10-10)", "family": "semiconductors under one contact", "design": {"semiconductor": "CdSe", "face": "(10-10)", "contact": "Hf"}, "name": "Hf on CdSe(10-10)", "semiconductor": "CdSe", "semiconductor_face": "(10-10)", "contact": "Hf", "contact_structure": "hcp", "contact_space_group": "P6_3/mmc", "spin": "none, so any magnetic order is left out", "terminating_element": null, "segregated_element": null, "method": "Periodic cells of alternating semiconductor and contact, each with two interfaces and its own orientation of the contact, which takes the strain. The learned potential PET-MAD chose each cell's endings and arrangement. Our DFT code then relaxed all but the semiconductor's middle in r²SCAN (PAW, 480 eV). A barrier joins r²SCAN's Fermi level to the bulk's HSE06 band edges through the electrostatic potential in that middle, with spin–orbit coupling in the valence edge. It and the interface energy are means of the cell's two interfaces. The interface energy is against the bulk semiconductor and the strained contact, whose strain energy is the learned potential's, at the chemical potentials given, which are in the middle of any range that is left free, and against the pure element for any added atoms. That with no reservoir has each cell at the potentials that favour it least, of those that the two crystals allow. A relaxation has settled once its forces are under 0.12 eV/Å and the next step promises under 0.03 eV, or once they are under 0.35 eV/Å and two steps have gained under 0.03 eV.", "check_against_measurements": {"summary": "The calculated electron barriers were compared with 84 published values, for cleanly laid metals and a few silicides on 16 semiconductors, and their difference between two semiconductors under one contact was 0.42 eV off (root mean square), or 0.38 eV without two partly finished cases. Diamond, SiC, GaN and ZnO were then set aside, as their barriers had been 0.6 to 1.2 eV off in separate checks of changing the contact, and on the other eleven it was 0.30 eV off, against 0.58 eV for predicting none, with barriers that were 0.16 eV too low on average, and nearly 0.4 eV on ZnS, ZnTe and CdTe. The difference between two contacts on one III–V crystal was worse than predicting none, and so was that between two nitrides or other such compounds on Si or Ge. On Ge, counting a later comparison, six of the seven contacts that were calculated under 0.35 eV measure 0.49 to 0.60. The ordered alloys, InAs, GaSb, AlSb, AlP, BP, BAs, BeTe, CdSe, the polar faces of CdS, compound contacts on any of these but Si and Ge, hole barriers, interface energies and the effect of changing the face are unchecked.", "properties": {"electron barrier": {"bar": "missed, with an error in a change of 0.42 eV, against a bar of 0.40 and 1.50 for predicting no change, once two partly finished cases are counted", "least_change_taken_as_resolved": "0.45 eV"}}, "failed": {"a barrier's change between two contacts on one III–V crystal": "an error in a change of 0.22 eV, against a bar of 0.40 and 0.17 for predicting no change", "a barrier's change between two nitrides or other such compounds on Si or Ge": "an error in a change of 0.36 eV, against a bar of 0.40 and 0.26 for predicting no change"}}, "notes": ["every interface is clean and at 0 K; the search lets the outer 3 to 4 Å of each crystal mix, which for a reactive metal can take up most or all of the contact, as that may be only 11 Å thick", "the search is short and can miss the lowest arrangement, and the barriers have no image lowering or band bending", "the k-mesh is shifted to leave out the zone's centre, so states at a band's very edge aren't sampled; a negative barrier means that the Fermi level lies in the band, and its size is rough", "VASP supplied the band edges' small steps from the k-mesh to the true extrema, and the spin–orbit shift"], "caution": "Some of these results are doubtful; see the notes after them.", "electron_barrier_eV": 0.08, "hole_barrier_eV": 1.33, "hse06_band_gap_eV": 1.41, "interface_energy_J_per_m2": -0.7, "interface_energy_with_no_reservoir_J_per_m2": 0.0, "values_are": "means over the cells", "cells_without_a_result": 0, "barrier_standard_error_eV": 0.33, "barrier_standard_error_is": "from the difference between a cell's two interfaces", "chemical_potentials_against_the_elements_eV": {"Cd": -0.76, "Se": -0.76, "Hf": 0.0}, "cells": [{"contact_face": "(0001)", "contact_strains_percent": [2.7, -3.3], "area_angstrom2": 61.6, "formula": "Cd23Hf42Se30", "electron_barrier_eV": 0.08, "hole_barrier_eV": 1.33, "interface_energy_J_per_m2": -0.7, "rough_electron_barriers_at_the_semiconductors_upper_and_lower_faces_from_the_field_in_its_middle_eV": [0.41, -0.24], "depth_of_the_deepest_atom_whose_bonding_differs_from_the_bulks_angstrom": 3.6, "k_mesh": [4, 4, 1], "largest_force_eV_per_angstrom": 0.083, "relaxation_settled": true, "thickest_mixed_layer_angstrom": 0.0, "contact_atoms": 42, "contact_atoms_over_3.6_angstrom_from_the_semiconductors": 28, "structure_from_the_learned_potential": {"lattice_angstrom": [[4.346, 7.089, 0.0], [-4.346, 7.089, 0.0], [-0.031, -5.283, 38.234]], "species": ["Hf", "Hf", "Hf", "Hf", "Hf", "Hf", "Hf", "Hf", "Hf", "Hf", "Hf", "Hf", "Hf", "Hf", "Se", "Se", "Se", "Se", "Se", "Cd", "Cd", "Cd", "Cd", "Se", "Se", "Cd", "Se", "Cd", "Se", "Cd", "Se", "Cd", "Se", "Cd", "Se", "Cd", "Se", "Cd", "Se", "Cd", "Se", "Cd", "Se", "Cd", "Se", "Cd", "Se", "Cd", "Se", "Cd", "Se", "Cd", "Se", "Cd", "Se", "Cd", "Se", "Se", "Cd", "Cd", "Se", "Cd", "Se", "Se", "Se", "Se", "Se", "Hf", "Hf", "Hf", "Hf", "Hf", "Hf", "Hf", "Hf", "Hf", "Hf", "Hf", "Hf", "Hf", "Hf", "Hf", "Hf", "Hf", "Hf", "Hf", "Hf", "Hf", "Hf", "Hf", "Hf", "Hf", "Hf", "Hf", "Hf"], "cartesian_positions_angstrom": [[-0.882, 4.263, -15.4], [0.334, 10.313, -15.382], [-2.77, 9.284, -15.355], [2.848, 8.3, -15.342], [2.246, 5.289, -15.327], [-3.376, 6.264, -15.329], [-0.241, 7.29, -15.319], [0.918, 3.963, -12.971], [2.155, 10.075, -12.968], [-1.58, 5.97, -12.899], [-1.024, 9.041, -12.888], [-0.31, 11.973, -12.853], [0.243, 0.884, -12.828], [1.529, 7.052, -12.8], [-0.394, 2.672, -11.044], [0.252, 5.673, -11.006], [0.788, 8.973, -10.973], [-2.25, 7.669, -10.939], [3.376, 6.51, -10.902], [-1.861, 10.683, -10.471], [-2.6, 4.566, -10.463], [2.204, 6.866, -8.322], [-2.182, 7.3, -8.123], [2.202, 4.223, -7.985], [-2.22, 4.632, -7.928], [-0.083, 3.498, -6.859], [-0.1, 0.866, -6.959], [0.078, 10.53, -6.803], [0.12, 7.902, -6.999], [0.0, 14.177, -4.391], [0.0, 11.513, -4.391], [0.0, 7.088, -4.391], [0.0, 4.424, -4.391], [-2.173, 10.633, -3.136], [-2.173, 7.968, -3.136], [2.173, 10.633, -3.136], [2.173, 7.968, -3.136], [-2.173, 7.088, -0.627], [-2.173, 4.424, -0.627], [2.173, 7.088, -0.627], [2.173, 4.424, -0.627], [0.0, 10.633, 0.627], [0.0, 7.968, 0.627], [0.0, 3.544, 0.627], [0.0, 0.879, 0.627], [0.0, 7.088, 3.136], [0.0, 4.424, 3.136], [0.0, 14.177, 3.136], [0.0, 11.513, 3.136], [2.173, 10.633, 4.391], [2.173, 7.968, 4.391], [-2.173, 10.633, 4.391], [-2.173, 7.968, 4.391], [1.927, 7.118, 6.886], [2.138, 4.438, 6.925], [-1.985, 7.046, 6.844], [-2.126, 4.371, 6.965], [-0.003, 0.677, 7.853], [-0.02, 10.528, 8.039], [0.044, 3.288, 8.036], [-0.066, 7.961, 8.308], [0.156, 0.154, 10.342], [-1.516, 5.73, 10.842], [1.653, 6.316, 10.854], [-0.236, 11.34, 10.866], [1.099, 2.982, 10.869], [2.272, 9.388, 10.878], [0.317, 4.975, 12.635], [0.864, 8.066, 12.668], [1.612, 11.148, 12.71], [-1.507, 10.072, 12.804], [3.395, 6.025, 12.806], [-0.339, 1.941, 12.818], [-2.259, 7.139, 12.824], [-0.4, 6.763, 15.183], [0.256, 9.809, 15.202], [-1.02, 3.756, 15.207], [2.052, 4.736, 15.209], [2.663, 7.783, 15.227], [-3.52, 5.749, 15.233], [-2.893, 8.811, 15.29], [1.552, 11.12, 17.791], [-2.17, 7.068, 17.802], [-1.542, 10.116, 17.8], [-0.313, 2.015, 17.808], [3.416, 6.065, 17.798], [0.311, 5.051, 17.78], [0.922, 8.084, 17.788], [-1.011, 3.728, 20.305], [-0.385, 6.77, 20.308], [0.229, 9.804, 20.314], [-2.875, 8.793, 20.327], [-3.483, 5.755, 20.304], [2.092, 4.742, 20.295], [2.714, 7.79, 20.306]]}, "structure_relaxed_in_r2scan": {"lattice_angstrom": [[4.346, 7.089, 0.0], [-4.346, 7.089, 0.0], [-0.039, -5.285, 38.232]], "species": ["Hf", "Hf", "Hf", "Hf", "Hf", "Hf", "Hf", "Hf", "Hf", "Hf", "Hf", "Hf", "Hf", "Hf", "Se", "Se", "Se", "Se", "Se", "Cd", "Cd", "Cd", "Cd", "Se", "Se", "Cd", "Se", "Cd", "Se", "Cd", "Se", "Cd", "Se", "Cd", "Se", "Cd", "Se", "Cd", "Se", "Cd", "Se", "Cd", "Se", "Cd", "Se", "Cd", "Se", "Cd", "Se", "Cd", "Se", "Cd", "Se", "Cd", "Se", "Cd", "Se", "Se", "Cd", "Cd", "Se", "Cd", "Se", "Se", "Se", "Se", "Se", "Hf", "Hf", "Hf", "Hf", "Hf", "Hf", "Hf", "Hf", "Hf", "Hf", "Hf", "Hf", "Hf", "Hf", "Hf", "Hf", "Hf", "Hf", "Hf", "Hf", "Hf", "Hf", "Hf", "Hf", "Hf", "Hf", "Hf", "Hf"], "cartesian_positions_angstrom": [[-0.913, 4.253, -15.396], [0.315, 10.328, -15.365], [-2.774, 9.273, -15.357], [2.845, 8.29, -15.324], [2.26, 5.276, -15.311], [-3.401, 6.263, -15.304], [-0.232, 7.279, -15.303], [0.912, 3.952, -12.98], [2.137, 10.08, -12.955], [-1.585, 5.961, -12.916], [-1.018, 9.043, -12.9], [-0.322, 11.975, -12.836], [0.25, 0.89, -12.821], [1.54, 7.026, -12.804], [-0.394, 2.645, -11.016], [0.244, 5.664, -11.001], [0.78, 8.975, -10.945], [-2.234, 7.683, -10.921], [3.41, 6.483, -10.858], [-1.885, 10.662, -10.461], [-2.599, 4.578, -10.452], [2.232, 6.89, -8.346], [-2.172, 7.325, -8.15], [2.198, 4.246, -7.961], [-2.229, 4.661, -7.896], [-0.093, 3.512, -6.886], [-0.087, 0.88, -6.95], [0.074, 10.523, -6.815], [0.133, 7.896, -6.993], [0.0, 14.177, -4.391], [0.0, 11.513, -4.391], [0.0, 7.088, -4.391], [0.0, 4.424, -4.391], [-2.173, 10.633, -3.136], [-2.173, 7.968, -3.136], [2.173, 10.633, -3.136], [2.173, 7.968, -3.136], [-2.173, 7.088, -0.627], [-2.173, 4.424, -0.627], [2.173, 7.088, -0.627], [2.173, 4.424, -0.627], [0.0, 10.633, 0.627], [0.0, 7.968, 0.627], [0.0, 3.544, 0.627], [0.0, 0.879, 0.627], [0.0, 7.088, 3.136], [0.0, 4.424, 3.136], [0.0, 14.177, 3.136], [0.0, 11.513, 3.136], [2.173, 10.633, 4.391], [2.173, 7.968, 4.391], [-2.173, 10.633, 4.391], [-2.173, 7.968, 4.391], [1.905, 7.118, 6.912], [2.122, 4.441, 6.918], [-1.994, 7.028, 6.862], [-2.128, 4.361, 6.961], [-0.02, 0.678, 7.815], [-0.036, 10.546, 8.063], [0.042, 3.294, 8.079], [-0.088, 7.973, 8.317], [0.157, 0.122, 10.319], [-1.54, 5.708, 10.785], [1.638, 6.323, 10.873], [-0.24, 11.355, 10.851], [1.186, 2.867, 10.837], [2.296, 9.385, 10.87], [0.298, 4.996, 12.65], [0.926, 8.073, 12.724], [1.614, 11.137, 12.706], [-1.504, 10.096, 12.816], [3.414, 6.043, 12.824], [-0.316, 1.944, 12.827], [-2.258, 7.139, 12.773], [-0.4, 6.77, 15.151], [0.277, 9.822, 15.202], [-1.014, 3.762, 15.194], [2.049, 4.746, 15.206], [2.681, 7.789, 15.245], [-3.492, 5.755, 15.218], [-2.865, 8.8, 15.26], [1.532, 11.11, 17.811], [-2.187, 7.06, 17.815], [-1.562, 10.114, 17.814], [-0.331, 2.014, 17.823], [3.396, 6.058, 17.814], [0.284, 5.052, 17.798], [0.892, 8.082, 17.818], [-0.991, 3.72, 20.289], [-0.365, 6.76, 20.295], [0.24, 9.799, 20.302], [-2.85, 8.784, 20.299], [-3.464, 5.75, 20.288], [2.11, 4.729, 20.281], [2.727, 7.787, 20.292]]}}], "notes_on_the_results": {"notes": ["in cell 1 the two interfaces together are rich in the semiconductor's anions, as the search could choose among a face's endings and add atoms; a real contact with fewer to draw on could have another barrier", "at electron barriers under 0.16 eV the Fermi level is inside r²SCAN's own conduction band, whose electrons may hold the barrier up", "a negative interface energy may mean that the two crystals gain by reacting, or may come from where a free chemical potential was put in its range. The barrier is that of the arrangements found, and another search could give a different one", "the search could add or remove atoms at the chemical potentials given, as if from a reservoir, and the interface energy includes what that gained; had the two crystals been their only source, with pure elements left over, the same cells would give 0.00 J/m², or less if those elements reacted in turn", "the calculated gap is 0.2 to 0.4 eV narrower than the measured one"]}, "run_times": ["structure search with the learned potential PET-MAD, 2 runs (95 to 143 atoms): 633 to 860 s each on 16 vCPUs (AMD EPYC).", "r²SCAN relaxation in our DFT code (95 atoms): 178 s on 16 vCPUs (Intel Xeon).", "r²SCAN single point in our DFT code (95 atoms): 1,123 s on 16 vCPUs (AMD EPYC)."]}